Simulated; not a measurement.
{"formula": "MgHg2", "space_group": "I4/mmm", "property": "plasma frequency and Fermi velocity", "method": {"name": "r²SCAN", "program": "The DFT code and BoltzTraP2 26.3.1", "known_error": "In our tests on 28 metals, its plasma frequencies missed the measured ones by 13% in the median and were mostly too high, most of all in the magnets Fe and FeSn, at 1.7 and 2.6 times the measured."}, "notes": ["BoltzTraP2 interpolated the bands from 1881 irreducible k-points. The sums over the Fermi surface are at 300 K, without spin–orbit coupling. The plasma frequency is Drude's, unscreened. All electrons are taken to have one mean free path λ, which isn't calculated. Correlations that make electrons heavier are left out."], "values": {"plasma_frequency_eV": 6.91, "rms_fermi_velocity_1e5_m_per_s": 12.3, "resistivity_times_mean_free_path_1e-16_ohm_m2": 13.2, "lowest_plasma_frequency_eV": 5.97, "highest_plasma_frequency_eV": 7.33, "resistivity_times_mean_free_path_along_best_axis_1e-16_ohm_m2": 11.8, "resistivity_times_mean_free_path_along_worst_axis_1e-16_ohm_m2": 17.7}, "structure": {"cell": {"a": 3.866, "c": 8.725}, "sites": [["Mg", "2a", 0, 0, 0], ["Hg", "4e", 0, 0, 0.3329]], "relaxed_in": "r²SCAN", "starting_structure": "a measured one from the Crystallography Open Database"}, "ground_state": {"method": "r²SCAN", "program": "dft", "energy_above_hull_meV_per_atom": 19, "magnetic_order": "none"}, "notes_on_the_results": {"notes": ["The plasma frequency is 7.33 eV in the ab plane and 5.97 along c, with a root mean square of 6.91. On their own k-mesh, these sums have 0.26 states per eV and atom at the Fermi level.", "The resistivity times λ is 11.8 × 10⁻¹⁶ Ω m² in the ab plane and 17.7 along c, with a harmonic mean of 13.2."]}, "run_times": {"this_property": ["r²SCAN single point with band energies, 6 runs (3 atoms, 800 k-points): from 9 s (bands at 114 k-points) to 16 s (bands at 725 k-points) on 4 vCPUs (AMD EPYC), summing to 71 s.", "r²SCAN single point with band energies (3 atoms, 800 k-points, bands at 1,881 k-points): 10 s on 16 vCPUs (AMD EPYC).", "BoltzTraP2, band interpolation and Boltzmann transport, 4 runs (3 atoms, 4 bands): from 13 s (114 irreducible k-points) to 29 s (1,881 irreducible k-points) on 4 vCPUs (AMD EPYC), summing to 74 s.", "Together these used 12 vCPU-minutes."]}}